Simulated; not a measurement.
{"formula": "CoP3", "space_group": "Im-3", "property": "pair of antisites", "of": {"defect": "Co and P on each other's sites", "charge": 0}, "method": {"name": "r²SCAN supercell, relaxed in a fixed cell", "program": "dft", "known_error": "It wasn't checked against measurement; in our tests larger cells changed it by up to 0.52 eV, and may change it by more where the two atoms aren't neighbours or leave their sites."}, "notes": ["Two nearby atoms of unlike elements, from among Co and P, were exchanged in a supercell of 64 atoms that repeats every 10.9 Å, and all atoms were relaxed in the fixed cell."], "caution": "Some of these results are doubtful; see the notes after them.", "structure": {"cell": {"a": 7.69}, "sites": [["Co", "8c", 0.25, 0.25, 0.25], ["P", "24g", 0, 0.1455, 0.3478]], "relaxed_in": "r²SCAN", "starting_structure": "a measured one from the Crystallography Open Database"}, "values": {"energy_to_exchange_two_nearby_atoms_eV": 4.88}, "ground_state": {"method": "r²SCAN", "program": "dft", "energy_above_hull_meV_per_atom": 0, "magnetic_order": "none"}, "notes_on_the_results": {"notes": ["The pair is Co–P (2.22 Å), whose exchange takes 4.88 eV.", "The mean distance to the atoms that were nearest to each site goes from 2.22 to 2.34 Å with P on Co's site (1 Co and 5 P, which end at 2.22 to 2.42 Å) and from 2.25 to 2.22 Å with Co on P's site (3 P and 1 Co).", "A learned potential (PET-OMat) gave DFT its first guess, and found no other low minimum by pushing the atoms around this pair, leaving aside any in which it goes back. The relaxation kept any symmetry that the pair has, which may be all that stops its atoms from going back.", "The remaining notes are on the crystal's structure and ground state.", "The ground state's bands, in r²SCAN, touch or overlap only slightly, and that functional can close a real gap."]}, "run_times": {"this_property": ["The learned potential PET-OMat, relaxations of a supercell with an antisite pair (64 atoms, 1 defect position): 24 s on 16 vCPUs (AMD EPYC).", "r²SCAN relaxation in a fixed cell, 2 runs (64 atoms, 16 k-points): 23 s (4 steps) and 47 s (6 steps) on 16 vCPUs (AMD EPYC).", "r²SCAN single point, 3 runs: from 7 s (16 atoms, 864 k-points) to 3.6 min (64 atoms, 6×6×6 k-mesh) on 16 vCPUs (AMD EPYC), summing to 4.8 min.", "r²SCAN single point (16 atoms, 4×4×4 k-mesh): 6 s on 4 vCPUs (AMD EPYC).", "Together these used 1.7 vCPU-hours.", "Its runs, timed or not, include those on the perfect crystal."]}}